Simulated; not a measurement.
{"material": "amorphous Hf₀.₆Pr₀.₄O₁.₃₁N₀.₃₃ on monolayer MoSe₂", "family": "amorphous insulators on monolayer channels", "design": {"channel": "MoSe2", "host": "Hf", "guest": "Pr", "share": 0.4, "nitrogen": 0.2}, "what": "one periodic stack of amorphous Hf₀.₆Pr₀.₄O₁.₃₁N₀.₃₃ and monolayer MoSe₂, with two interfaces", "formula": "Hf27Mo12Pr18H8N16O61Se24", "method": "A stack is periodic, with one perfect trigonal prismatic sheet of 12 formula units between the two faces of a film of the insulator. The film was melted and quenched alone by the learned potential PET-MAD, with every mass set to 25 u, and four hydrogens on each face, which extra anions balance (two H₂O in an oxide). Restraints kept it within 21 Å, the anions apart, and each hydrogen on an anion near its face. That potential, with D3's dispersion, laid the sheet on the film and set the stack's height. Then r²SCAN+rVV10 relaxed its atoms for up to about eight steps at Γ, and r²SCAN at one other k-point lined up the sheet and the film's middle by the potentials at their atoms. The insulator's edges are medians over 6 cells of the glass alone, which PET-MAD quenched and r²SCAN relaxed. They are from PBE0 with 1/ε∞ of exact exchange, in one snapshot of PET-MAD's zero-point and 300 K vibrations. The sheet is cut from the 2H crystal, as r²SCAN+rVV10 relaxes that. Its edges are the free sheet's in HSE06, each moved as spin–orbit coupling moves r²SCAN's. The code is our DFT code, but for the crystal, the spin–orbit shifts and the glass's ε∞, which are VASP's.", "check_against_measurements": {"summary": "This method failed its check, against 20 barriers for holes by photoemission on MoS₂ and WS₂ of one or more layers. A change of insulator was 1.31 eV off (root mean square), where 0.5 was allowed and predicting no change gives 1.28. The values were 1.0 eV off, and the worst, one each of TiO₂ and ZnO, 2.5 eV. Three changes of channel on silica were 0.95 eV off, against 0.57. Six conduction edges by internal photoemission were from 0.4 eV too low to 1.4 eV too high. These figures are from before hydrogen was tethered to the anions in the melt. The channel's gap, which the barrier for electrons subtracts, is unchecked, as are the density, the permittivity and the bonds.", "properties": {}}, "known_limit": "Where our DFT code holds a lanthanide's 4f shell in the core, it uses pslibrary's PAW files with an added f projector. That projector was set by agreement with VASP, so a repeat in VASP isn't wholly independent.", "caveats": ["The barriers rest on the dipoles of the film's faces, which the potential and the assumed amount of hydrogen set, and the standard errors leave that out. The potential feels no long-range field, and nothing keeps a film unpolarised. So a stack's barriers are for the film's middle, between faces whose own can differ by 2 eV. An insulator that is grown on a sheet may meet it quite differently, and its screening of the sheet's gap isn't included.", "A stack has a gap if r²SCAN gives it over 0.3 eV at its one k-point. The others are averaged in, and the mean is unsound if they are the majority.", "The learned potential treated Pr as La. DFT has Pr with its 4f shell in the core, so the edges leave out any 4f levels.", "By our own rule, a cell is partly crystallised if its cations' strongest Bragg peak is over half a perfect crystal's. Glassy ones have 0.15 to 0.4 of it, and some lie between.", "The hybrid's gaps of these glasses can miss those of real films by about 2 eV either way. Silica's is 9.9 eV against a measured 8.9 (Afanas'ev and Stesmans, 2000).", "The quick quench leaves defects in some films, such as molecules of water, or silicon with under four anions."], "this_stack": {"electron_barrier_ev": 2.21, "hole_barrier_ev": 0.381, "r2scan_gap_at_one_k_point_ev": 0.679}, "mean_of_all_stacks": {"electron_barrier_ev": 2.563, "hole_barrier_ev": 0.029, "percent_with_a_gap": 93.75}, "partly_crystallised": false, "strongest_bragg_peak_of_the_cations": 0.327, "closest_pair_across_without_hydrogen": {"atoms": "Se–O", "angstrom": 2.94}, "hydrogens_on_no_anion": 0, "oxygens_with_two_or_more_hydrogens": 0, "quench_ps": 15.3, "structure_from_learned_potential": {"lattice_angstrom": [[11.46, 0.0, 0.0], [-5.73, 9.924, 0.0], [0.0, 0.0, 25.825]], "sites_fractional": [["Mo", 0.1646, 0.6454, 0.0445], ["Se", 0.8315, 0.3145, 0.9827], ["Se", 0.8281, 0.3116, 0.1089], ["Mo", 0.3284, 0.9785, 0.0428], ["Se", 0.9956, 0.6438, 0.9822], ["Se", 0.9962, 0.6458, 0.1081], ["Mo", 0.1636, 0.1453, 0.0433], ["Se", 0.829, 0.8098, 0.9802], ["Se", 0.8275, 0.8105, 0.1076], ["Mo", 0.3284, 0.4776, 0.043], ["Se", 0.9967, 0.1488, 0.981], ["Se", 0.9965, 0.1444, 0.108], ["Mo", 0.4947, 0.8107, 0.0431], ["Se", 0.1617, 0.4789, 0.9796], ["Se", 0.1654, 0.4798, 0.1088], ["Mo", 0.4941, 0.3104, 0.0421], ["Se", 0.1615, 0.9783, 0.9785], ["Se", 0.1635, 0.9794, 0.1077], ["Mo", 0.6604, 0.6438, 0.0429], ["Se", 0.3279, 0.311, 0.9781], ["Se", 0.3297, 0.312, 0.107], ["Mo", 0.8297, 0.9786, 0.0437], ["Se", 0.4943, 0.6444, 0.9785], ["Se", 0.495, 0.6445, 0.1071], ["Mo", 0.6617, 0.145, 0.044], ["Se", 0.328, 0.8107, 0.9791], ["Se", 0.3308, 0.8137, 0.1075], ["Mo", 0.8281, 0.4785, 0.0447], ["Se", 0.4969, 0.1444, 0.9786], ["Se", 0.4943, 0.1454, 0.1071], ["Mo", 0.9972, 0.8133, 0.0441], ["Se", 0.6638, 0.4786, 0.9787], ["Se", 0.659, 0.477, 0.106], ["Mo", 0.9982, 0.3142, 0.0453], ["Se", 0.663, 0.9785, 0.9798], ["Se", 0.662, 0.9773, 0.1074], ["O", 0.1063, 0.2157, 0.7293], ["O", 0.5285, 0.1464, 0.6708], ["O", 0.0568, 0.7338, 0.8672], ["O", 0.5368, 0.3663, 0.4602], ["N", 0.1555, 0.1652, 0.31], ["O", 0.9118, 0.0005, 0.3991], ["N", 0.479, 0.5337, 0.5928], ["Hf", 0.9308, 0.0196, 0.7233], ["Hf", 0.7282, 0.2977, 0.8215], ["O", 0.9333, 0.9834, 0.8748], ["Pr", 0.2393, 0.3882, 0.3186], ["O", 0.1932, 0.2276, 0.4782], ["O", 0.7289, 0.9182, 0.7503], ["O", 0.318, 0.585, 0.3833], ["Pr", 0.1789, 0.524, 0.5535], ["O", 0.0809, 0.6703, 0.573], ["Hf", 0.4112, 0.9158, 0.7895], ["Hf", 0.2682, 0.6654, 0.7122], ["O", 0.6452, 0.3744, 0.5676], ["N", 0.869, 0.4025, 0.7652], ["O", 0.3851, 0.3355, 0.3764], ["Pr", 0.1432, 0.1688, 0.8179], ["O", 0.7536, 0.2221, 0.4025], ["O", 0.9779, 0.7287, 0.2347], ["Pr", 0.2532, 0.8353, 0.5094], ["O", 0.7577, 0.7114, 0.4309], ["O", 0.3085, 0.6397, 0.6347], ["O", 0.8346, 0.8839, 0.3124], ["O", 0.5998, 0.5113, 0.7052], ["Hf", 0.1277, 0.5579, 0.3902], ["Pr", 0.5001, 0.1358, 0.5762], ["Hf", 0.99, 0.3191, 0.7508], ["O", 0.8357, 0.7949, 0.6993], ["Hf", 0.8224, 0.8254, 0.6222], ["Hf", 0.4111, 0.6957, 0.4493], ["Hf", 0.5702, 0.0355, 0.4119], ["O", 0.9568, 0.6804, 0.7766], ["O", 0.224, 0.7405, 0.3496], ["O", 0.6276, 0.8061, 0.6567], ["Hf", 0.9008, 0.6598, 0.4176], ["O", 0.7445, 0.1793, 0.8775], ["Pr", 0.2778, 0.3899, 0.6763], ["Hf", 0.6957, 0.9785, 0.5231], ["O", 0.4224, 0.8705, 0.7163], ["O", 0.6109, 0.0915, 0.4918], ["O", 0.8642, 0.455, 0.8653], ["Pr", 0.898, 0.2373, 0.6069], ["Pr", 0.1151, 0.1218, 0.557], ["O", 0.9332, 0.1517, 0.7982], ["Pr", 0.8488, 0.5539, 0.7029], ["N", 0.7261, 0.4927, 0.3691], ["O", 0.6258, 0.8745, 0.4511], ["Pr", 0.9916, 0.1979, 0.4394], ["O", 0.4046, 0.3817, 0.2667], ["O", 0.8341, 0.5776, 0.4984], ["O", 0.1026, 0.7792, 0.4411], ["Hf", 0.3427, 0.1955, 0.4438], ["Pr", 0.3479, 0.6029, 0.8325], ["O", 0.6124, 0.0904, 0.7874], ["O", 0.1343, 0.3188, 0.5969], ["O", 0.0094, 0.8825, 0.5861], ["O", 0.5993, 0.6594, 0.3483], ["O", 0.395, 0.2652, 0.6362], ["O", 0.3129, 0.0203, 0.7749], ["Hf", 0.8785, 0.533, 0.5732], ["O", 0.9195, 0.3931, 0.5371], ["Hf", 0.5581, 0.5013, 0.3962], ["O", 0.3648, 0.2859, 0.742], ["Hf", 0.0786, 0.719, 0.2991], ["N", 0.7799, 0.6218, 0.6129], ["Hf", 0.2496, 0.9105, 0.3867], ["O", 0.8723, 0.4292, 0.6371], ["Hf", 0.5781, 0.4549, 0.6256], ["O", 0.8638, 0.1782, 0.6991], ["O", 0.6951, 0.8142, 0.5603], ["Pr", 0.6538, 0.6136, 0.5137], ["O", 0.646, 0.5137, 0.2259], ["Hf", 0.0173, 0.5629, 0.8186], ["O", 0.3118, 0.9252, 0.595], ["N", 0.4318, 0.0975, 0.3945], ["Pr", 0.7335, 0.3406, 0.4735], ["O", 0.4882, 0.8405, 0.8404], ["N", 0.8949, 0.1021, 0.5249], ["Pr", 0.7626, 0.6606, 0.288], ["Hf", 0.4874, 0.7121, 0.5988], ["O", 0.9251, 0.025, 0.6432], ["Hf", 0.7191, 0.854, 0.377], ["O", 0.9304, 0.4918, 0.4201], ["Pr", 0.3772, 0.1835, 0.3068], ["O", 0.2162, 0.9472, 0.3111], ["O", 0.1002, 0.7173, 0.6885], ["N", 0.4108, 0.7363, 0.5305], ["N", 0.5788, 0.3415, 0.8283], ["Hf", 0.5044, 0.4411, 0.7881], ["Hf", 0.816, 0.3845, 0.349], ["Hf", 0.1267, 0.8653, 0.7498], ["O", 0.1077, 0.4475, 0.8152], ["O", 0.125, 0.4641, 0.7033], ["Hf", 0.0345, 0.9864, 0.3424], ["N", 0.9953, 0.5194, 0.316], ["O", 0.3262, 0.0888, 0.5097], ["O", 0.3826, 0.862, 0.4324], ["O", 0.1742, 0.0377, 0.4042], ["Pr", 0.6365, 0.0246, 0.6886], ["N", 0.9749, 0.7651, 0.3484], ["O", 0.4899, 0.5749, 0.4549], ["O", 0.6679, 0.2556, 0.2981], ["O", 0.623, 0.9503, 0.3566], ["Hf", 0.1354, 0.8415, 0.6272], ["Hf", 0.3655, 0.1402, 0.7006], ["Hf", 0.624, 0.7104, 0.7306], ["O", 0.0706, 0.3635, 0.3795], ["O", 0.661, 0.0521, 0.5922], ["O", 0.3511, 0.4033, 0.8334], ["N", 0.2271, 0.7287, 0.7852], ["Pr", 0.7244, 0.9869, 0.8376], ["N", 0.0218, 0.9532, 0.7789], ["N", 0.4074, 0.6094, 0.7392], ["N", 0.6412, 0.6488, 0.8031], ["Pr", 0.8685, 0.7612, 0.8397], ["N", 0.1801, 0.9855, 0.6826], ["O", 0.1994, 0.5943, 0.4677], ["H", 0.6722, 0.1767, 0.2883], ["H", 0.6461, 0.4645, 0.1959], ["H", 0.4903, 0.4356, 0.2473], ["H", 0.9748, 0.7062, 0.1986], ["H", 0.5518, 0.3356, 0.8664], ["H", 0.8034, 0.2334, 0.9054], ["H", 0.0743, 0.7331, 0.9037], ["H", 0.9347, 0.9928, 0.9121]]}, "structure_after_r2scan": {"lattice_angstrom": [[11.46, 0.0, 0.0], [-5.73, 9.924, 0.0], [0.0, 0.0, 25.825]], "sites_fractional": [["Mo", 0.1753, 0.5973, 0.0548], ["Se", 0.8431, 0.2648, 0.9911], ["Se", 0.8401, 0.2638, 0.119], ["Mo", 0.3406, 0.9304, 0.054], ["Se", 0.0084, 0.5968, 0.991], ["Se", 0.0071, 0.5966, 0.1187], ["Mo", 0.1751, 0.0973, 0.0546], ["Se", 0.8414, 0.763, 0.9896], ["Se", 0.8384, 0.7627, 0.1182], ["Mo", 0.3415, 0.4308, 0.0543], ["Se", 0.01, 0.1001, 0.991], ["Se", 0.0074, 0.0962, 0.119], ["Mo", 0.5077, 0.7635, 0.0538], ["Se", 0.1746, 0.431, 0.9902], ["Se", 0.1761, 0.4313, 0.1194], ["Mo", 0.5076, 0.2633, 0.0533], ["Se", 0.1739, 0.9308, 0.9898], ["Se", 0.1746, 0.9306, 0.119], ["Mo", 0.6736, 0.5961, 0.0535], ["Se", 0.3404, 0.2638, 0.9896], ["Se", 0.3425, 0.2643, 0.1187], ["Mo", 0.8409, 0.9305, 0.0538], ["Se", 0.5069, 0.5967, 0.9892], ["Se", 0.509, 0.5974, 0.1185], ["Mo", 0.6742, 0.097, 0.0541], ["Se", 0.3402, 0.7631, 0.9896], ["Se", 0.3422, 0.7647, 0.1186], ["Mo", 0.8403, 0.43, 0.0541], ["Se", 0.5075, 0.0962, 0.9892], ["Se", 0.5074, 0.0975, 0.1182], ["Mo", 0.0077, 0.7644, 0.0545], ["Se", 0.6747, 0.4299, 0.9887], ["Se", 0.6731, 0.4293, 0.1174], ["Mo", 0.0088, 0.265, 0.0553], ["Se", 0.6738, 0.9308, 0.9895], ["Se", 0.6743, 0.9302, 0.1182], ["O", 0.1055, 0.2295, 0.7201], ["O", 0.5215, 0.1556, 0.6668], ["O", 0.0175, 0.7131, 0.872], ["O", 0.5388, 0.3872, 0.4583], ["N", 0.1562, 0.1801, 0.3069], ["O", 0.9102, 0.0215, 0.3967], ["N", 0.4792, 0.5467, 0.5903], ["Hf", 0.9265, 0.0314, 0.7201], ["Hf", 0.7252, 0.3012, 0.8189], ["O", 0.8567, 0.9422, 0.8837], ["Pr", 0.2468, 0.4043, 0.3167], ["O", 0.1908, 0.2438, 0.4733], ["O", 0.7239, 0.9293, 0.7453], ["O", 0.3153, 0.5981, 0.3812], ["Pr", 0.1722, 0.5388, 0.5503], ["O", 0.0802, 0.6864, 0.5696], ["Hf", 0.4052, 0.9286, 0.7856], ["Hf", 0.2572, 0.6767, 0.707], ["O", 0.6434, 0.3883, 0.5639], ["N", 0.8652, 0.4143, 0.7629], ["O", 0.3865, 0.3532, 0.3741], ["Pr", 0.1691, 0.1998, 0.8014], ["O", 0.7503, 0.238, 0.3999], ["O", 0.9735, 0.7485, 0.2329], ["Pr", 0.2521, 0.8508, 0.5067], ["O", 0.7579, 0.7296, 0.4293], ["O", 0.304, 0.6452, 0.6307], ["O", 0.832, 0.9019, 0.3103], ["O", 0.6019, 0.5239, 0.7024], ["Hf", 0.1242, 0.5716, 0.3862], ["Pr", 0.5012, 0.1487, 0.5718], ["Hf", 0.9865, 0.3301, 0.7463], ["O", 0.8327, 0.8075, 0.6954], ["Hf", 0.8197, 0.8403, 0.6179], ["Hf", 0.4057, 0.7103, 0.4464], ["Hf", 0.5696, 0.0524, 0.4103], ["O", 0.9568, 0.6904, 0.7737], ["O", 0.2204, 0.7532, 0.3473], ["O", 0.6214, 0.8199, 0.6528], ["Hf", 0.9011, 0.6784, 0.4156], ["O", 0.7258, 0.1738, 0.8774], ["Pr", 0.2801, 0.413, 0.6688], ["Hf", 0.6965, 0.9955, 0.5205], ["O", 0.4152, 0.8794, 0.7132], ["O", 0.6098, 0.1113, 0.4913], ["O", 0.8695, 0.4395, 0.8652], ["Pr", 0.8976, 0.2511, 0.6049], ["Pr", 0.1103, 0.1369, 0.5525], ["O", 0.9363, 0.1608, 0.7923], ["Pr", 0.8479, 0.5682, 0.6996], ["N", 0.7274, 0.5157, 0.3661], ["O", 0.6244, 0.8956, 0.4486], ["Pr", 0.9923, 0.2191, 0.4362], ["O", 0.4187, 0.4026, 0.2639], ["O", 0.8347, 0.5923, 0.4956], ["O", 0.1001, 0.7978, 0.4395], ["Hf", 0.343, 0.2124, 0.4412], ["Pr", 0.3484, 0.6167, 0.8223], ["O", 0.6068, 0.1023, 0.7823], ["O", 0.1325, 0.3337, 0.5931], ["O", 0.0067, 0.9006, 0.5818], ["O", 0.5972, 0.6782, 0.3466], ["O", 0.3903, 0.28, 0.6329], ["O", 0.3075, 0.0352, 0.7712], ["Hf", 0.8784, 0.547, 0.5702], ["O", 0.918, 0.4064, 0.534], ["Hf", 0.558, 0.5214, 0.3944], ["O", 0.3633, 0.2991, 0.7394], ["Hf", 0.0807, 0.7415, 0.2959], ["N", 0.7789, 0.6355, 0.6098], ["Hf", 0.248, 0.9257, 0.3841], ["O", 0.8734, 0.4438, 0.6343], ["Hf", 0.5776, 0.4664, 0.6222], ["O", 0.8563, 0.1897, 0.696], ["O", 0.6907, 0.8258, 0.5563], ["Pr", 0.6509, 0.6208, 0.5114], ["O", 0.6686, 0.5536, 0.2162], ["Hf", 0.0096, 0.5667, 0.8162], ["O", 0.3063, 0.9443, 0.5925], ["N", 0.4307, 0.1147, 0.3921], ["Pr", 0.7343, 0.3581, 0.4709], ["O", 0.4823, 0.8518, 0.8359], ["N", 0.8946, 0.1175, 0.522], ["Pr", 0.7656, 0.6791, 0.2902], ["Hf", 0.4842, 0.724, 0.5941], ["O", 0.9186, 0.0382, 0.6399], ["Hf", 0.717, 0.8731, 0.3752], ["O", 0.9274, 0.5058, 0.4168], ["Pr", 0.3789, 0.1974, 0.3066], ["O", 0.2246, 0.9626, 0.3073], ["O", 0.0953, 0.7293, 0.684], ["N", 0.4024, 0.7511, 0.528], ["N", 0.5902, 0.3651, 0.8264], ["Hf", 0.5089, 0.4556, 0.7847], ["Hf", 0.8132, 0.403, 0.3464], ["Hf", 0.1217, 0.8777, 0.7466], ["O", 0.1097, 0.459, 0.8088], ["O", 0.1189, 0.4752, 0.6985], ["Hf", 0.0315, 0.0048, 0.3406], ["N", 0.988, 0.5418, 0.3129], ["O", 0.3266, 0.1039, 0.5065], ["O", 0.3808, 0.8786, 0.43], ["O", 0.1755, 0.0559, 0.4008], ["Pr", 0.6304, 0.033, 0.6842], ["N", 0.9786, 0.7887, 0.3463], ["O", 0.4911, 0.5963, 0.453], ["O", 0.6564, 0.2781, 0.295], ["O", 0.6212, 0.969, 0.354], ["Hf", 0.13, 0.8571, 0.6232], ["Hf", 0.3598, 0.1529, 0.6948], ["Hf", 0.6201, 0.722, 0.7252], ["O", 0.0663, 0.3796, 0.372], ["O", 0.6614, 0.0672, 0.5905], ["O", 0.3567, 0.416, 0.8304], ["N", 0.2209, 0.74, 0.7822], ["Pr", 0.7169, 0.9933, 0.8316], ["N", 0.0161, 0.9625, 0.778], ["N", 0.4018, 0.6192, 0.7323], ["N", 0.6329, 0.6645, 0.7992], ["Pr", 0.8616, 0.7731, 0.8336], ["N", 0.1718, 0.9971, 0.6803], ["O", 0.1947, 0.6091, 0.4641], ["H", 0.6557, 0.1953, 0.2868], ["H", 0.6746, 0.4727, 0.2168], ["H", 0.4976, 0.46, 0.2427], ["H", 0.9389, 0.6972, 0.2017], ["H", 0.5768, 0.3772, 0.8649], ["H", 0.7962, 0.2345, 0.9007], ["H", 0.0017, 0.6749, 0.9063], ["H", 0.8957, 0.9836, 0.9166]]}, "definitions": "The barrier for holes is the channel's valence edge less the insulator's, and that for electrons is the insulator's conduction edge less the channel's. By our own rule, the glass's valence edge passes over one filled level for every 20 anions, which in oxides usually puts it 0.2 to 0.7 eV under the highest, and with nitrogen can put it further. Its conduction edge passes over up to as many empty levels that are spread over fewer than ten atoms.", "run_times": ["r²SCAN and HSE06 on the channel in our DFT code, 2 runs (3 to 12 atoms): 10 to 58 s each on 16 vCPUs (AMD EPYC).", "melt, quench and vibrations of the glass with PET-MAD, 6 runs (100 atoms): 880 to 1,924 s each on 4 vCPUs (AMD EPYC, Intel Xeon).", "r²SCAN relaxation of the glass in our DFT code, 6 runs (100 atoms): 159 to 1,098 s each on 16 vCPUs (AMD EPYC).", "levels of the glass in our DFT code, once with HSE06 and twice with dielectric-dependent PBE0, 6 runs (100 atoms): 478 to 856 s each on 16 vCPUs (AMD EPYC, Intel Xeon).", "melt and quench of the film with PET-MAD, 16 runs (130 atoms): 857 to 2,210 s each on 4 vCPUs (AMD EPYC, Intel Xeon).", "relaxation of the sheet on the film with PET-MAD and D3, 16 runs (166 atoms): 291 to 896 s each on 4 vCPUs (AMD EPYC, Intel Xeon).", "r²SCAN+rVV10 relaxation of the stack in our DFT code, 16 runs (166 atoms): 149 to 264 s each on 16 vCPUs (AMD EPYC, Intel Xeon)."]}